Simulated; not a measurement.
{"formula": "Ca2CeH8", "space_group": "Immm", "property": "electric field gradients and quadrupole couplings", "method": {"name": "r²SCAN", "program": "dft", "known_error": "In our tests on 74 crystals, 83 quadrupole couplings of various elements lay typically 10% from the measured ones, and within 25% four times in five, though small ones can be far off."}, "notes": ["The gradients are for atoms at rest. Vzz is the tensor's principal value of largest size. A coupling is the size of eQVzz/h, for the isotope's tabulated quadrupole moment Q (Stone, IAEA, INDC(NDS)-0833, 2021). A site's number counts its element's sites in the structure's order.", "Spin–orbit coupling is left out, which can move the gradients at and beside Ce. In our tests it moved some heavy elements' by next to nothing, and Bi's in Bi₂Se₃ by over half.", "Our tests had no ²H.", "The remaining notes are on the crystal's structure and ground state.", "r²SCAN leaves the 4f electron of trivalent Ce at the Fermi level, which can make an insulator a metal. A partly filled 4f shell has several states in r²SCAN, and a calculation can end in one that is up to 0.1 eV per atom above the lowest.", "The gap in r²SCAN is typically 20 to 30% too narrow, by our tests."], "values": {"sites": {"Ca": {"Vzz_1e21_V_per_m2": 0.85, "asymmetry": 0.18, "Vzz_axis": "along c", "isotope": "43Ca", "quadrupole_coupling_size_MHz": 0.843, "highest_NQR_line_MHz": 0.18}, "Ce": {"Vzz_1e21_V_per_m2": 6.67, "asymmetry": 0.41}, "H1": {"Vzz_1e21_V_per_m2": -0.091, "asymmetry": 0.39, "isotope": "2H", "quadrupole_coupling_size_MHz": 0.0063, "highest_NQR_line_MHz": 0.0053}, "H2": {"Vzz_1e21_V_per_m2": -0.23, "asymmetry": 0.51, "isotope": "2H", "quadrupole_coupling_size_MHz": 0.016, "highest_NQR_line_MHz": 0.014}, "H3": {"Vzz_1e21_V_per_m2": 0.21, "asymmetry": 0.32, "isotope": "2H", "quadrupole_coupling_size_MHz": 0.014, "highest_NQR_line_MHz": 0.012}}}, "structure": {"cell": {"a": 3.609, "b": 5.574, "c": 11.13}, "sites": [["Ca", "4i", 0, 0, 0.3217], ["Ce", "2a", 0, 0, 0], ["H", "4h", 0, 0.2313, 0.5], ["H", "4j", 0.5, 0, 0.1375], ["H", "8l", 0, 0.2592, 0.1537]], "relaxed_in": "r²SCAN", "starting_structure": "a calculated one from the Alexandria database"}, "ground_state": {"method": "r²SCAN", "program": "dft", "energy_above_hull_meV_per_atom": 39, "magnetic_order": "none"}, "run_times": {"this_property": ["r²SCAN single point with electric field gradients (11 atoms, 320 k-points): 8 s on 4 vCPUs (AMD EPYC)."]}}